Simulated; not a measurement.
{"series": "Au adatoms on free-standing monolayers", "what_changes": "the monolayer", "about": "These values are gathered from the members' own records, and the series may have further members that aren't given here. A pair of members is compared in the methods that have both. The methods disagree on it if two put it in opposite orders, each by more than any stated margin, and it's otherwise too close to tell if one is within that margin. Signs are counted likewise. A percentage is null where the mean size is within the margin. Agreement between methods doesn't show that they're right.", "quantities": [{"quantity": "barrier for hopping, in the easiest direction, in eV", "methods_and_checks": ["Plane-wave PAW in the DFT code. Sites and paths were searched on a learned potential that was corrected to each member's first method, and were converged in every semilocal one, while any hybrid's values are single points. A barrier for hopping is the highest saddle on the lowest route that was found from the adatom's lowest site to a copy of it, less that site's energy. On flat faces, mostly of metals, r²SCAN+rVV10's barriers have a median error of 26% against 87 measurements, which misses our mark of 20%. Only 9 of them weren't on metals."], "members": [{"member": "graphene", "r²SCAN+rVV10": 0.028, "rev-vdW-DF2": 0.033, "PBEsol": 0.037}, {"member": "monolayer 1T-HfSe₂", "note": "Its own record lists a doubt.", "r²SCAN+rVV10": 0.175, "rev-vdW-DF2": 0.155, "PBEsol": 0.268, "HSE06": 0.168}, {"member": "monolayer 1T-HfS₂", "note": "Its own record lists a doubt.", "r²SCAN+rVV10": 0.152, "rev-vdW-DF2": 0.129, "PBEsol": 0.235, "HSE06": 0.035}, {"member": "monolayer 1T-PtSe₂", "note": "Its own record lists a doubt.", "r²SCAN+rVV10": 0.222, "rev-vdW-DF2": 0.177, "PBEsol": 0.176, "HSE06": 0.199}, {"member": "monolayer 1T-PtS₂", "note": "Its own record lists a doubt.", "r²SCAN+rVV10": 0.175, "rev-vdW-DF2": 0.177, "PBEsol": 0.25, "HSE06": 0.055}, {"member": "monolayer 1T-SnS₂", "note": "Its own record lists a doubt.", "r²SCAN+rVV10": 0.633, "rev-vdW-DF2": 0.609, "PBEsol": 0.643, "HSE06": 0.509}, {"member": "monolayer 1T-ZrS₂", "note": "Its own record lists a doubt.", "r²SCAN+rVV10": 0.268, "rev-vdW-DF2": 0.245, "PBEsol": 0.365, "HSE06": 0.253}, {"member": "monolayer MoSe₂", "note": "Its own record lists a doubt.", "r²SCAN+rVV10": 0.031, "rev-vdW-DF2": 0.057, "PBEsol": 0.096, "HSE06": 0.014}, {"member": "monolayer MoS₂", "r²SCAN+rVV10": 0.078, "rev-vdW-DF2": 0.047, "PBEsol": 0.025, "HSE06": 0.07}, {"member": "monolayer MoTe₂", "r²SCAN+rVV10": 0.152, "rev-vdW-DF2": 0.145, "PBEsol": 0.153, "HSE06": 0.14}, {"member": "monolayer WSe₂", "r²SCAN+rVV10": 0.014, "rev-vdW-DF2": 0.048, "PBEsol": 0.102, "HSE06": 0.007}, {"member": "monolayer WS₂", "r²SCAN+rVV10": 0.102, "rev-vdW-DF2": 0.06, "PBEsol": 0.008, "HSE06": 0.083}, {"member": "monolayer h-BN", "r²SCAN+rVV10": 0.1, "rev-vdW-DF2": 0.046, "PBEsol": 0.054, "HSE06": 0.016}], "agreement": {"margin": 0.02, "all methods": {"on_each_member's_sign": {"agree": 9, "disagree": 0, "too_close_to_tell": 4}, "on_each_pair's_order": {"agree": 50, "disagree": 18, "too_close_to_tell": 10}}, "rev-vdW-DF2 against r²SCAN+rVV10": {"on_each_member's_sign": {"agree": 12, "disagree": 0, "too_close_to_tell": 1}, "on_each_pair's_order": {"agree": 60, "disagree": 0, "too_close_to_tell": 18}, "mean_difference": -0.0155, "mean_absolute_difference_as_percent_of_the_mean_size": 15.8, "mean_absolute_difference_in_changes_between_members_as_percent_of_their_mean_size": 19.6}, "PBEsol against r²SCAN+rVV10": {"on_each_member's_sign": {"agree": 11, "disagree": 0, "too_close_to_tell": 2}, "on_each_pair's_order": {"agree": 58, "disagree": 10, "too_close_to_tell": 10}, "mean_difference": 0.0217, "mean_absolute_difference_as_percent_of_the_mean_size": 35.7, "mean_absolute_difference_in_changes_between_members_as_percent_of_their_mean_size": 48.7}, "HSE06 against r²SCAN+rVV10": {"on_each_member's_sign": {"agree": 9, "disagree": 0, "too_close_to_tell": 3}, "on_each_pair's_order": {"agree": 51, "disagree": 5, "too_close_to_tell": 10}, "mean_difference": -0.0461, "mean_absolute_difference_as_percent_of_the_mean_size": 26.3, "mean_absolute_difference_in_changes_between_members_as_percent_of_their_mean_size": 32.7}}}, {"quantity": "adsorption energy, in eV", "methods_and_checks": ["Plane-wave PAW in the DFT code. Sites and paths were searched on a learned potential that was corrected to each member's first method, and were converged in every semilocal one, while any hybrid's values are single points. An adsorption energy is from the clean slab and the free atom, and is negative where the atom binds. Against 26 measured adsorption energies of metal atoms, nearly all on metals, r²SCAN+rVV10's median error is 26% (0.53 eV; always guessing the measured median gives 15%), and it binds too strongly in 21. That misses our mark of 10%."], "members": [{"member": "graphene", "r²SCAN+rVV10": -0.5, "rev-vdW-DF2": -0.384, "PBEsol": -0.408}, {"member": "monolayer 1T-HfSe₂", "note": "Its own record lists a doubt.", "r²SCAN+rVV10": -1.539, "rev-vdW-DF2": -1.468, "PBEsol": -2.071, "HSE06+D3(BJ)": -1.411}, {"member": "monolayer 1T-HfS₂", "note": "Its own record lists a doubt.", "r²SCAN+rVV10": -1.292, "rev-vdW-DF2": -1.218, "PBEsol": -1.79, "HSE06+D3(BJ)": -1.042}, {"member": "monolayer 1T-PtSe₂", "note": "Its own record lists a doubt.", "r²SCAN+rVV10": -1.552, "rev-vdW-DF2": -1.469, "PBEsol": -1.696, "HSE06+D3(BJ)": -1.388}, {"member": "monolayer 1T-PtS₂", "note": "Its own record lists a doubt.", "r²SCAN+rVV10": -1.398, "rev-vdW-DF2": -1.296, "PBEsol": -1.526, "HSE06+D3(BJ)": -1.194}, {"member": "monolayer 1T-SnS₂", "note": "Its own record lists a doubt.", "r²SCAN+rVV10": -1.916, "rev-vdW-DF2": -1.986, "PBEsol": -2.32, "HSE06+D3(BJ)": -1.601}, {"member": "monolayer 1T-ZrS₂", "note": "Its own record lists a doubt.", "r²SCAN+rVV10": -1.698, "rev-vdW-DF2": -1.575, "PBEsol": -2.206, "HSE06+D3(BJ)": -1.478}, {"member": "monolayer MoSe₂", "note": "Its own record lists a doubt.", "r²SCAN+rVV10": -1.037, "rev-vdW-DF2": -0.943, "PBEsol": -1.106, "HSE06+D3(BJ)": -1.025}, {"member": "monolayer MoS₂", "r²SCAN+rVV10": -1.042, "rev-vdW-DF2": -0.905, "PBEsol": -1.015, "HSE06+D3(BJ)": -0.94}, {"member": "monolayer MoTe₂", "r²SCAN+rVV10": -1.392, "rev-vdW-DF2": -1.271, "PBEsol": -1.488, "HSE06+D3(BJ)": -1.381}, {"member": "monolayer WSe₂", "r²SCAN+rVV10": -0.951, "rev-vdW-DF2": -0.866, "PBEsol": -1.014, "HSE06+D3(BJ)": -0.938}, {"member": "monolayer WS₂", "r²SCAN+rVV10": -0.964, "rev-vdW-DF2": -0.825, "PBEsol": -0.914, "HSE06+D3(BJ)": -0.886}, {"member": "monolayer h-BN", "r²SCAN+rVV10": -0.54, "rev-vdW-DF2": -0.38, "PBEsol": -0.407, "HSE06+D3(BJ)": -0.322}], "agreement": {"margin": 0.02, "all methods": {"on_each_member's_sign": {"agree": 13, "disagree": 0}, "on_each_pair's_order": {"agree": 67, "disagree": 4, "too_close_to_tell": 7}}, "rev-vdW-DF2 against r²SCAN+rVV10": {"on_each_member's_sign": {"agree": 13, "disagree": 0}, "on_each_pair's_order": {"agree": 73, "disagree": 0, "too_close_to_tell": 5}, "mean_difference": 0.095, "mean_absolute_difference_as_percent_of_the_mean_size": 8.7, "mean_absolute_difference_in_changes_between_members_as_percent_of_their_mean_size": 11.2}, "PBEsol against r²SCAN+rVV10": {"on_each_member's_sign": {"agree": 13, "disagree": 0}, "on_each_pair's_order": {"agree": 69, "disagree": 3, "too_close_to_tell": 6}, "mean_difference": -0.165, "mean_absolute_difference_as_percent_of_the_mean_size": 17.3, "mean_absolute_difference_in_changes_between_members_as_percent_of_their_mean_size": 54.9}, "HSE06+D3(BJ) against r²SCAN+rVV10": {"on_each_member's_sign": {"agree": 12, "disagree": 0}, "on_each_pair's_order": {"agree": 59, "disagree": 0, "too_close_to_tell": 7}, "mean_difference": 0.143, "mean_absolute_difference_as_percent_of_the_mean_size": 11.2, "mean_absolute_difference_in_changes_between_members_as_percent_of_their_mean_size": 26.9}}}]}